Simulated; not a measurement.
{"formula": "Cu2MnAsO6", "space_group": "P1", "property": "magnetic ordering temperature, exchange couplings and magnons", "method": {"name": "r²SCAN+U (U = 3 eV on Cu and 1.7 eV on Mn) fit to collinear orders' energies, with a classical Monte Carlo", "program": "The DFT code and UppASD 6.0.2", "known_error": "On oxides and fluorides with a U it was mostly too low, and came within a quarter of the measured ordering temperature for 7 of 9 in our first test but only 1 of 11 in a second, where it gave 0.1 to 2 times the measured one, and it was far too high for a ferromagnetic iodide."}, "notes": ["These values belong to the calculated collinear order, which may well not be the real one, and another order would have others.", "The couplings are from the energies of collinear orders, with the relaxed crystal held. 23 runs were made, in cells of up to 40 atoms. The k-meshes have 24 to 48 points.", "Without a U, this fit gave KCuF₃ five times its measured temperature, so with spins on Cu its temperatures may be far too high.", "The model leaves out anisotropy, which can hold a collinear order against a small gain.", "The Curie–Weiss temperature is much rougher than an ordering temperature, and can have the wrong sign where couplings compete.", "A coupling's neighbours are the number of such pairs that an atom of its first site has, on average.", "With a U the couplings and magnons may still be too strong. Classical spins order too low, which can hide that in the temperature.", "An element's sites are numbered as they come in the structure.", "The remaining notes are on the crystal's structure and ground state.", "In our tests on ten oxides and oxychlorides of divalent Cu, the gap in r²SCAN with a U missed measured ones by 0.4 eV on average, and was from 1.0 too narrow to 0.4 too wide.", "r²SCAN+U can choose the wrong magnetic order, or give one to a crystal that really has none.", "Where Cu is beyond divalent, the gap and the moments can be false: r²SCAN with a U gave both to LaCuO₃, whose films are paramagnetic metals (Wang et al., arXiv:2504.07369, 2025).", "With a U, an order of the d orbitals can distort a crystal far more than it really does."], "caution": "Some of these results are doubtful; see the notes after them.", "structure": {"cell": {"a": 4.856, "b": 5.146, "c": 5.15, "alpha": 114.84, "beta": 91.31, "gamma": 118.15}, "sites": [["Cu", "1a", 0, 0, 0], ["Cu", "1a", 0.496, 0.01, 0.5116], ["Mn", "1a", 0.7761, 0.5624, 0.3729], ["As", "1a", 0.2935, 0.583, 0.8885], ["O", "1a", 0.083, 0.7634, 0.1827], ["O", "1a", 0.1694, 0.7383, 0.6763], ["O", "1a", 0.408, 0.4604, 0.1375], ["O", "1a", 0.5295, 0.4757, 0.6533], ["O", "1a", 0.641, 0.0221, 0.1468], ["O", "1a", 0.9273, 0.164, 0.7247]], "relaxed_in": "r²SCAN+U (U = 3 eV on Cu and 1.7 eV on Mn)", "starting_structure": "a calculated one from the Alexandria database"}, "values": {"neel_temperature_K": null, "mean_field_temperature_K": null, "curie_weiss_temperature_K": -8.8, "model_keeps_the_order": false, "magnon_bandwidth_meV": null, "mean_spins_with_what_they_induce_μB": {"Cu1": 1.0, "Cu2": 1.0, "Mn": 4.0}, "chief_couplings": [{"pair": "Cu2–Mn", "distance_Å": 2.92, "neighbours": 1, "spins": "parallel", "J_meV": 4.9}, {"pair": "Cu2–Mn", "distance_Å": 2.99, "neighbours": 1, "spins": "parallel", "J_meV": 3.3}, {"pair": "Cu1–Mn", "distance_Å": 3.37, "neighbours": 1, "spins": "opposed", "J_meV": -9.4}, {"pair": "Cu1–Mn", "distance_Å": 3.41, "neighbours": 1, "spins": "parallel", "J_meV": -1.8}, {"pair": "Cu1–Cu2", "distance_Å": 3.5, "neighbours": 1, "spins": "opposed", "J_meV": -5.1}, {"pair": "Cu1–Cu2", "distance_Å": 3.5, "neighbours": 1, "spins": "opposed", "J_meV": -2.3}, {"pair": "Cu1–Cu2", "distance_Å": 3.64, "neighbours": 1, "spins": "parallel", "J_meV": -3.0}, {"pair": "Cu1–Cu2", "distance_Å": 4.02, "neighbours": 1, "spins": "parallel", "J_meV": 1.8}]}, "ground_state": {"method": "r²SCAN+U", "program": "dft", "energy_above_hull_meV_per_atom": 100, "magnetic_order": "antiferromagnetic"}, "notes_on_the_results": {"notes": ["They are fitted to E = −Σ J e·e over pairs of unit vectors, so a positive J favours parallel spins. There are 16 couplings, out to 4.9 Å, which take in those of longer bonds. Of the couplings, 8 are too small to tell from none, and taken as none. The fit has no separate term for one bond within that reach, at 4.86 Å, so its coupling is either missing or taken in by others. The fit misses the energies by 0.82 meV per spin, where those energies span 15 meV per spin. So large a misfit could hide weak couplings that matter, so the results are rough.", "All of one atom's couplings add up to: Cu1 +13.9, Cu2 +14.5, Mn +15.8 meV. In such a sum each counts as positive where it favours this order. In the model, parallel spins lie 11 meV per spin above this order, with the structure held.", "Cooled in UppASD, the model ends in another collinear order, 1.9 meV per spin below this order. That gain is 20.9% of the cooled state's energy. In that state the Cu1–Cu2 pairs at 3.64 Å that are parallel in this order have a mean cosine of −1.00, and the Cu1–Cu2 pairs at 4.02 Å that are parallel in this order have a mean cosine of −1.00.", "In a classical Monte Carlo (UppASD) the cooled state orders at 33 K, against 72 K in mean field. Since that state isn't the collinear order that was calculated, neither of its temperatures is given as a value.", "With the same couplings, quantum spins that all had one S would have mean-field and Curie–Weiss temperatures (S + 1)/S times as large as these classical ones. But the model's moments differ in size, and if the real spins do too, no such factor holds.", "The remaining notes are on the crystal's structure and ground state.", "The crystal's relaxation began in space group R3 with 10 atoms in the primitive cell, and didn't keep that symmetry."]}, "run_times": {"this_property": ["r²SCAN+U single point, 23 runs (spin-polarised): from 10 s (20 atoms, 48 k-points) to 40 s (40 atoms, 30 k-points) on 16 vCPUs, summing to 8.1 min.", "UppASD, classical Heisenberg Monte Carlo temperature scan with the model's ground state (6 spins and 16 couplings per cell, supercells of some thousands of spins): 34 s on 16 vCPUs (AMD EPYC).", "Together these used 2.3 vCPU-hours."]}}